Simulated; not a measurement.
{"formula": "YPdAl", "space_group": "Pnma", "property": "phonon-limited electrical resistivity", "method": {"name": "Harmonic phonons and their coupling to the electrons by linear response in r²SCAN, without spin–orbit coupling, and then the Boltzmann equation, whose result our own script scales to the converged plasma energy", "program": "dft", "known_error": "In our tests it gave 0.35 to 1.6 times the measured resistivities of 37 compounds, and typically 0.85 times."}, "notes": ["The mesh of phonons stands for a supercell 12 Å wide. The electrons' smearing of 0.4 eV, with which the phonons were calculated, can hide a weak charge-density wave. For the sums over the Fermi surface, the phonons and their coupling were interpolated onto a much denser mesh.", "The resistivity that is given without an axis is the inverse of the conductivity's mean over directions, the mean free path is a mean too, and the plasma energy a root mean square.", "The mean free path isn't scaled to the converged plasma energy, and its convergence with the mesh for the Fermi surface wasn't checked. With an eighth of the points on the mesh for the Fermi surface, the resistivity comes out within 1%, and the wire's differs by under 1%. The full mesh's density of states is within 3% of the converged one. The phonons' own mesh wasn't refined. At q = (0, 0, 0.5), q = (0, 0.5, 0.5), q = (0.5, 0, 0.5) and q = (0.5, 0.5, 0.5) in the reciprocal axes of the cell that is given, where a distortion would double the primitive cell, the phonons are merely interpolated, so an instability there could be missed.", "In our tests on 20 superconductors, λ in r²SCAN was typically 1.5 times the value inferred from experiment."], "structure": {"cell": {"a": 6.934, "b": 4.45, "c": 7.705}, "sites": [["Y", "4c", 0.0312, 0.25, 0.1813], ["Pd", "4c", 0.2759, 0.25, 0.8841], ["Al", "4c", 0.1457, 0.25, 0.564]], "relaxed_in": "r²SCAN", "starting_structure": "a calculated one from the Materials Project"}, "values": {"resistivity_300K_microohm_cm": 35, "resistivity_by_axis_300K_microohm_cm": {"a": 32, "b": 26, "c": 55}, "resistivity_rise_300K_percent_per_K": 0.36, "resistivity_77K_microohm_cm": 6.0, "resistivity_of_8nm_wire_along_best_of_three_axes_300K_microohm_cm": 39, "current_weighted_mean_free_path_300K_nm": 6.3, "drude_lifetime_300K_fs": 12, "electronic_thermal_conductivity_by_wiedemann_franz_300K_W_per_m_K": 21, "plasma_energy_eV": 3.5, "plasma_energy_by_axis_eV": {"a": 3.6, "b": 4.0, "c": 2.8}, "root_mean_square_fermi_speed_1e6_m_per_s": 0.45, "states_of_both_spins_at_fermi_level_per_eV_per_atom": 0.45, "electron_phonon_coupling_lambda": 0.37, "transport_electron_phonon_coupling": 0.37, "phonon_energy_below_which_half_of_the_transport_coupling_lies_meV": 13, "phonon_energy_below_which_half_of_the_resistivity_at_77K_lies_meV": 12}, "ground_state": {"method": "r²SCAN", "program": "dft", "energy_above_hull_meV_per_atom": 0, "magnetic_order": "none"}, "notes_on_the_results": {"notes": ["In μΩ cm, the resistivity is 1207 times the transport coupling, λ_tr, over the square of the plasma energy in eV, times 0.96 for how fully 300 K excites the phonons, and times 0.98 for the rest: the current favours the states that scatter least, and the bands change within kT of the Fermi level. The rise with temperature and the value at 77 K are by Ziman's formula, which at 77 K lay 10 to 80% above the full Boltzmann equation in our tests.", "The wire is a square one along b, the best of three directions at right angles, whose walls scatter every electron diffusely. Wires in other directions may differ: in our two tests on cubic metals, they gave up to 7% more in NiAl, and about twice as much in ReO₃."]}, "run_times": {"this_property": ["r²SCAN single point (12 atoms, 54 k-points): 7 s on 4 vCPUs (Intel Xeon).", "r²SCAN single point (12 atoms, 400 k-points): 16 s on 16 vCPUs (Intel Xeon).", "r²SCAN relaxation (12 atoms, 168 k-points, 2 steps): 7 s on 16 vCPUs (AMD EPYC).", "r²SCAN DFPT electron–phonon coupling with its ground state, Boltzmann resistivity and Eliashberg equations (12 atoms, 216 k-points, 8-point q-mesh, 4,096-point fine k- and q-mesh): 44 min on 60 vCPUs (AMD EPYC).", "Together these used 45 vCPU-hours."]}}